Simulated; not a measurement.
{"formula": "Sc5Ag", "space_group": "Cm", "property": "relaxed structure and formation energy", "method": {"name": "r²SCAN", "program": "dft", "known_error": "On alloys and other crystals with few anions or none in our tests, it missed measured formation enthalpies by 0.05 eV per atom and volumes by 1.5% on average. Its competing phases and elements may have used any of our builds. Put on one zero, their energies agreed within 0.13 meV per atom in nine of ten, but about one magnetic run in fifty ended in another state."}, "notes": ["The hull is built from a list of measured and predicted phases of these elements, in the same method. Most of those were relaxed by a learned potential and then loosely by DFT, which in a few left the potential's cell as it was.", "In our tests the cohesive energies of 22 transition metals missed by 0.4 eV per atom on average, and a compound carries its elements' errors in proportion.", "The states at the Fermi level are averaged over about 0.1 eV.", "A label such as Sc1 counts that element's sites, in the structure's order.", "The formation energy is relative to hcp Sc (ferromagnetic in r²SCAN, unlike the real metal; the moments lower that metal by about 40 meV per Sc atom) and fcc Ag."], "caution": "Some of these results are doubtful; see the notes after them.", "values": {"formation_energy_eV_per_atom": -0.029, "energy_above_hull_meV_per_atom": 68, "cohesive_energy_eV_per_atom": 3.86, "band_gap_eV": 0.0, "states_at_fermi_level_per_eV_per_atom": 0.72, "unenhanced_sommerfeld_coefficient_mJ_per_K2_per_mol_of_atoms": 1.7, "density_g_per_cm3": 3.94, "volume_Å3_per_atom": 23.35, "magnetic_order": "antiferromagnetic", "kind_of_order_is_decided_in_this_method": false, "net_moment_μB_per_formula_unit": 0.0, "dimensions_of_bonding": 3, "is_polar": true, "nearest_neighbours_Å": {"Sc–Ag": 2.75, "Sc–Sc": 3.14}, "neighbours": {"Sc1": "2 Ag at 2.94 Å and 10 Sc at 3.22 to 3.37 Å [anticuboctahedron]", "Sc2": "4 Ag (2 at 2.86 and 2 at 3.45 Å) and 9 Sc at 3.19 to 3.40 Å", "Sc3": "11 Sc at 3.18 to 3.40 Å and 2 Ag at 3.28 Å", "Sc4": "12 Sc at 3.14 to 3.36 Å [anticuboctahedron]", "Sc5": "1 Ag at 2.75 Å and 10 Sc at 3.14 to 3.36 Å", "Ag": "9 Sc at 2.75 to 3.45 Å and 2 Ag at 3.36 Å"}, "lowest_mixture_of_other_formulas": [{"formula": "Sc2Ag", "space_group": "Fd-3m", "share_of_atoms": 0.5, "formation_energy_eV_per_atom": -0.195, "structure_is_from": "Alexandria"}, {"formula": "Sc", "share_of_atoms": 0.5}], "energy_above_that_mixture_meV_per_atom": 68}, "structure": {"cell": {"a": 16.038, "b": 3.363, "c": 5.262, "beta": 99.19}, "sites": [["Sc", "2a", 0, 0, 0], ["Sc", "2a", 0.1261, 0, 0.5457], ["Sc", "2a", 0.3203, 0, 0.9163], ["Sc", "2a", 0.4482, 0, 0.4719], ["Sc", "2a", 0.7806, 0, 0.3986], ["Ag", "2a", 0.65, 0, 0.9903]], "relaxed_in": "r²SCAN", "before_relaxation": {"source": "a calculated one from the Alexandria database", "space_group": "Amm2", "cell": {"a": 5.025, "b": 3.362, "c": 16.222}, "sites": [["Sc", "2a", 0, 0, 0], ["Sc", "2a", 0, 0, 0.3255], ["Sc", "2a", 0, 0, 0.6591], ["Sc", "2b", 0.5, 0, 0.2046], ["Sc", "2b", 0.5, 0, 0.8781], ["Ag", "2b", 0.5, 0, 0.5422]]}}, "notes_on_the_results": {"notes": ["DFT reaches this structure both by itself and after a learned potential has taken the relaxation's first steps. No distortion of lower symmetry was looked for, except any that an order of spins or orbitals brings, so the crystal may be unstable against one.", "The crystal's relaxation began in space group Amm2 with 6 atoms in the primitive cell, and didn't keep that symmetry.", "Another structure of this formula, one from Alexandria in space group P4/mmm, lies 18 meV per atom below the crystal. That structure has a formation energy of −0.047 eV per atom and 23.3 Å³ per atom, and is listed with 6 atoms in its primitive cell. On its own mesh of k-points, that structure's gap is zero in r²SCAN.", "The magnetic order is undecided, since the lowest states are too close to rank with confidence. DFT often gives a metal weak moments that the real one lacks, so this one's may not be real.", "Against the structure on which the magnetic orders were first compared, the lowest one's relaxation strains the crystal by up to 8.7% and shifts atoms by up to 0.40 Å."]}, "run_times": {"relaxation_and_ground_state": ["The learned potential PET-MAD, first guess at the structure, which DFT may not use (6 atoms): 18 s on 4 vCPUs (AMD EPYC).", "r²SCAN single point, 27 runs: from 18 s (6 atoms, 240 k-points, light settings) to 7.2 min (12 atoms, 120 k-points, spin-polarised, light settings) on 4 vCPUs (Intel Xeon), summing to 36 min.", "r²SCAN single point, 13 runs (spin-polarised): from 22 s (12 atoms, 120 k-points, light settings) to 1.9 min (12 atoms, 144 k-points, light settings) on 16 vCPUs (Intel Xeon), summing to 12 min.", "r²SCAN relaxation, 7 runs (spin-polarised): from 43 s (6 atoms, 288 k-points, 9 steps) to 1.7 min (12 atoms, 144 k-points, 8 steps) on 16 vCPUs (Intel Xeon), summing to 7.4 min.", "r²SCAN relaxation (6 atoms, 120 k-points, spin-polarised, 6 steps): 73 s on 4 vCPUs (Intel Xeon).", "r²SCAN single point, 12 runs (12 atoms, 144 k-points, spin-polarised, light settings): 1.9 to 6.9 min each on 16 vCPUs (Intel Xeon), summing to 46 min.", "r²SCAN single point with band energies (12 atoms, 432 k-points, bands at 241 k-points, spin-polarised): 3.2 min on 16 vCPUs (Intel Xeon).", "Together these used 21 vCPU-hours."]}}